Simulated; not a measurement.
{"molecule": "Y(vinyl)Cl2", "what": "The cross section and rate for the ionisation of dichloro(vinyl)yttrium by electrons, with its polarisability, in the gas", "formula": "C2H3Cl2Y", "ligands": {"vinyl": "vinyl"}, "about": "Each species is calculated as one molecule in vacuum, in its lowest form found. Molecules are chosen to fill series, and some have never been made.", "note": "Y(vinyl)Cl2 has 1 further Y–C contact at a bonding distance (2.60 Å) and 1 further Y–H contact at a bonding distance (2.30 Å).", "series": ["The ions of M(vinyl)Cl2, in the gas", "The ions of YCl2X, in the gas", "The ions of Y(vinyl)₃₋ₙClₙ, in the gas"], "method": {"structure": "The lowest form found of the neutral, a singlet, from starts that the learned potential OrbMol-v2 proposed. It was relaxed in ωB97X-D3(BJ), in PySCF.", "cross_section": "The binary-encounter-Bethe (BEB) model of Kim and Rudd (Phys. Rev. A 50, 3954), a formula with no fitted constant, on the binding and kinetic energies of Hartree–Fock orbitals from PySCF 2.15.1. Those are in def2-TZVP. The level with the largest share (99%) of the orbital that ωB97X-D3(BJ)'s ion lacks is moved to ωB97M-V's vertical ionisation energy, as is any that lies above that, and the others keep Hartree–Fock's energies, which are often too deep. The rates depend strongly on those levels, so they're rougher than the peak. It's the total over all the ions that a collision gives, but leaves out excitation followed by autoionisation. Orbitals of like energies are listed together. Atoms beyond Ne have that basis uncontracted, and SBKJC core potentials, after Huo and Kim (Chem. Phys. Lett. 319, 576). Ionisation from those cores is left out.", "on_G₀W₀'s_levels": "The same sum, on ωB97X-D3(BJ)'s orbitals in that basis, with their binding energies from PySCF's G₀W₀ (density-fitted, by analytic continuation), and with no level moved. Each estimates a band of the photoelectron spectrum, without spin–orbit coupling, though beyond about 20 eV a real band often breaks up into satellites. Levels that DFT puts deeper than 40 eV only keep DFT's energies, and are marked so. A level's make-up is Löwdin's, in the free atoms' orbitals.", "dipole_and_polarisability": "ωB97M-V without its VV10 term, in PySCF, with all electrons in x2c-TZVPPall and diffuse functions. The polarisability is the electronic part alone, from the dipole in small static fields."}, "checks_against_measurements": ["On 1 measured peak cross section of a transition metal's compound, BEB on Hartree–Fock's levels is off by 0.30 Å² (2.0%), but that is too few to judge. BEB on G₀W₀'s levels is off by 9.7%.", "The rates, and the cross sections away from the peak, aren't checked.", "On 23 measured first photoelectron bands of transition metals' compounds (mostly closed shells), G₀W₀ is off by a mean of 0.25 eV (2.6%) and at most 0.7 eV, which passes the limit of 5% that was set beforehand. Their deeper levels aren't checked.", "On 16 measured polarisabilities (of hydrides, halides, three metallocenes and OsO4), ωB97M-V is off by a mean of 0.31 Å³ (3.6%), which passes the limit of 6% that was set beforehand, as do its trends. It had no case like this one, so this counts as unchecked."], "vertical_ionisation_energy_eV": {"ωB97M-V": 9.99, "PBE0-D3(BJ)": 9.73, "r²SCAN-D4": 9.51, "B2GP-PLYP-D3(BJ)": 9.91, "CCSD(T)": 9.92}, "Hartree–Fock_orbitals_[binding_eV,kinetic_eV,electrons]": [[11.0, 31.8, 2, "moved to the ionisation energy"], [11.2, 25.5, 2], [12.1, 22.0, 6], [12.3, 22.0, 2], [12.8, 24.7, 2], [13.2, 23.6, 2], [15.8, 31.5, 2], [17.9, 27.7, 2], [21.7, 33.0, 2], [28.0, 16.9, 2], [28.2, 20.4, 2], [28.7, 36.2, 2], [36.8, 35.3, 6], [61.9, 24.3, 2], [306.1, 435.9, 4]], "BEB_cross_section_Å²": {"10 eV": 0.00142, "12 eV": 0.37, "15 eV": 2.56, "20 eV": 6.18, "30 eV": 10.8, "50 eV": 14.4, "70 eV": 15.0, "100 eV": 14.4, "200 eV": 11.2, "500 eV": 6.49, "1000 eV": 3.91}, "its_peak": {"eV": 70, "Å²": 15.0}, "BEB_rate_coefficient_for_Maxwellian_electrons_m³_per_s": {"kT = 2 eV": {"value": 3.5e-16, "with_the_methods'_highest_and_lowest_ionisation_energies": [3.5e-16, 4e-16]}, "kT = 3 eV": {"value": 3.2e-15, "with_the_methods'_highest_and_lowest_ionisation_energies": [3.2e-15, 3.4e-15]}, "kT = 5 eV": {"value": 2.1e-14, "with_the_methods'_highest_and_lowest_ionisation_energies": [2.1e-14, 2.2e-14]}, "kT = 10 eV": {"value": 1.1e-13, "with_the_methods'_highest_and_lowest_ionisation_energies": [1.1e-13, 1.1e-13]}}, "on_G₀W₀'s_levels": {"G₀W₀_levels_[binding_eV,kinetic_eV,electrons,make-up]": [[10.1, 32.4, 2, "58% C 2p"], [11.1, 25.5, 2, "55% Cl 3p, 44% C 2p"], [11.4, 25.0, 2, "63% Cl 3p, 33% C 2p"], [11.6, 22.1, 6, "89% Cl 3p"], [12.0, 24.7, 2, "70% Cl 3p"], [12.4, 23.7, 2, "86% Cl 3p"], [14.7, 32.3, 2, "58% C 2p, 34% H 1s"], [16.5, 28.2, 2, "65% C 2p, 27% H 1s"], [19.6, 33.9, 2, "33% C 2p, 31% H 1s"], [23.6, 16.6, 2, "91% Cl 3s"], [23.8, 20.5, 2, "72% Cl 3s"], [24.7, 36.6, 2, "51% C 2s"], [33.4, 35.4, 6, "96% Y 4p"], [54.8, 24.5, 2, "97% Y 4s", "DFT's"], [280.2, 435.5, 4, "99% C 1s", "DFT's"]], "BEB_cross_section_Å²": {"12 eV": 0.559, "15 eV": 3.19, "20 eV": 7.15, "30 eV": 12.2, "50 eV": 16.0, "70 eV": 16.6, "100 eV": 15.9, "200 eV": 12.2, "500 eV": 7.02, "1000 eV": 4.22}, "its_peak": {"eV": 68, "Å²": 16.6}, "BEB_rate_coefficient_for_Maxwellian_electrons_m³_per_s": {"kT = 2 eV": 4.4e-16, "kT = 3 eV": 3.8e-15, "kT = 5 eV": 2.5e-14, "kT = 10 eV": 1.2e-13}, "agreement": "Its first level, at 10.13 eV, is 1% above ωB97M-V's vertical ionisation energy. Its peak is 11% above that on Hartree–Fock's levels, and its rate at kT = 3 eV is 22% above theirs."}, "in_ωB97M-V": {"dipole_moment_D": 3.12, "mean_polarisability_Å³": 13.2}, "atoms_in_ωB97X-D3(BJ)_Å": "Y 0.000 0.000 0.000; C -2.331 0.359 1.092; C -1.240 0.794 1.727; H -3.368 0.432 1.409; H -2.293 -0.160 0.101; H -1.393 1.285 2.683; Cl 0.611 1.570 -1.785; Cl 0.949 -2.254 0.213", "run_times": ["ωB97X-D3(BJ) relaxations of a neutral species, with its vibrations, and its single points in four functionals and with spin–orbit coupling, and its ions at that structure, its Hartree–Fock orbitals and its dipole in small fields, in PySCF (8 atoms): 403 s on 8 vCPUs (AMD EPYC).", "ωB97X-D3(BJ) single points of a neutral and its cation, with the neutral's Hartree–Fock orbitals and G0W0 levels, in PySCF (8 atoms): 71 s on 4 vCPUs (Intel Xeon)."]}